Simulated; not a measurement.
{"formula": "Ca2NiCoN2", "space_group": "Pmmm", "property": "electric field gradients and quadrupole couplings", "method": {"name": "r²SCAN", "program": "our DFT code", "known_error": "In our tests on 74 crystals, none a known magnet or with a U, 83 quadrupole couplings lay typically 10% from the measured ones, but small ones can be far off, and in four salts with nearly degenerate d orbitals Fe's Mössbauer splittings were mostly 1.6 to 3 times too large."}, "notes": ["The gradients are for atoms at rest. Vzz is the tensor's principal value of largest size. A coupling is the size of eQVzz/h, for the isotope's tabulated quadrupole moment Q (Stone, IAEA, INDC(NDS)-0833, 2021). A site's number counts its element's sites in the structure's order.", "The gradient at Ni is less sure than the known error says. In our repeats of gradients over 0.3 × 10²¹ V/m² that passed our other checks, our DFT code's and VASP's sizes differed by over a quarter at 17 of 48 sites of Ni and 12 of 44 of Ir, against 4% of all others.", "The remaining notes are on the crystal's structure and ground state.", "r²SCAN can choose the wrong magnetic order, or give one to a crystal that really has none."], "caution": "The crystal's structure or ground state is in some doubt; see the notes after the results.", "values": {"sites": {"Ca": {"Vzz_1e21_V_per_m2": -2.68, "asymmetry": 0.23, "isotope": "43Ca", "quadrupole_coupling_size_MHz": 2.65, "highest_NQR_line_MHz": 0.564}, "Ni": {"Vzz_1e21_V_per_m2": -2.46, "asymmetry": 0.0, "isotope": "61Ni", "quadrupole_coupling_size_MHz": 9.65, "highest_NQR_line_MHz": 4.83}, "Co": {"Vzz_1e21_V_per_m2": 1.18, "asymmetry": 0.76, "Vzz_axis": "along a (towards a neighbouring N)", "isotope": "59Co", "quadrupole_coupling_size_MHz": 11.9, "highest_NQR_line_MHz": 2.4}, "N1": {"Vzz_1e21_V_per_m2": -1.65, "asymmetry": 0.25, "isotope": "14N", "quadrupole_coupling_size_MHz": 0.816, "highest_NQR_line_MHz": 0.662}, "N2": {"Vzz_1e21_V_per_m2": -2.19, "asymmetry": 0.4, "isotope": "14N", "quadrupole_coupling_size_MHz": 1.08, "highest_NQR_line_MHz": 0.921}}}, "structure": {"cell": {"a": 3.55, "b": 3.547, "c": 7.036}, "sites": [["Ca", "2q", 0, 0, 0.2486], ["Ni", "1f", 0.5, 0.5, 0], ["Co", "1h", 0.5, 0.5, 0.5], ["N", "1b", 0.5, 0, 0], ["N", "1g", 0, 0.5, 0.5]], "relaxed_in": "r²SCAN", "starting_structure": "a calculated one from the Open Quantum Materials Database"}, "ground_state": {"method": "r²SCAN", "program": "our DFT code", "energy_above_hull_meV_per_atom": 0, "magnetic_order": "antiferromagnetic"}, "notes_on_the_results": {"notes": ["By Löwdin's projections, Co's d orbitals hold 7.68 electrons, and dxy + dx²−y² − (dxz + dyz)/2 − dz² is +1.03, with z along the axis of Vzz. These counts move charge from anions to cations, so they compare only between sites with like neighbours, and to about 0.03 electron. A positive imbalance makes Vzz more positive, but uneven p orbitals, which aren't counted, often outweigh it.", "The gradients are those of the magnetic state, whose order, uneven filling of the orbitals or slight distortion can give a site a gradient or an asymmetry that the structure's symmetry forbids. Where it makes a site's atoms differ, the largest is given. Vzz runs from −2.68 to −2.50 at Ca and from −1.65 to −1.18 at N1. An NQR line leaves out the hyperfine field of that order, which would split it.", "The remaining notes are on the crystal's structure and ground state.", "In its magnetic order, a distortion shifts atoms by up to 0.01 Å, which is averaged out in the structure that is given.", "Calculated moments can open a gap as narrow as this crystal's in one that is really a metal, as r²SCAN's do in TaSe₂, though a real gap may also be wider."]}, "run_times": {"this_property": ["Our DFT code, r²SCAN single point with electric field gradients (24 atoms, 192 k-points, spin-polarised): 30 s on 16 vCPUs (AMD EPYC).", "Our DFT code, r²SCAN single point (24 atoms, 192 k-points, spin-polarised): 38 s on 16 vCPUs (AMD EPYC).", "Together these used 18 vCPU-minutes."]}}